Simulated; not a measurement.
{"guest": "O", "face": "Ni(111)", "about": "O on the face and between the atoms under it. That bears on whether it gathers at the face of a growing film of Ni, or is buried in it.", "coverage": "5 O atoms in the cell, or 10.5 on each nm². One goes under the face while the others stay on their sites.", "method": "Plane-wave PAW DFT in VASP 6.6.1, with its usual datasets at 450 eV. rev-vdW-DF2 made the structures, from the proposals of the learned potential PET-MAD. RPBE, BEEF-vdW and r²SCAN+rVV10 are single points on those, with all lengths scaled to each one's own lattice. The face is an ideal one, in a small cell with no other defect, and energies are electronic unless they say otherwise. The slab is Ni54, 10.1 Å thick with its lowest 18 atoms held, in a cell of 0.48 nm² by 23.6 Å. Its k-mesh is 3×3 for structures and 5×5 for energies, which are extrapolated from a Gaussian smearing of 0.2 eV, and have a dipole correction. The slab is a ferromagnet in every run, and rev-vdW-DF2's nonlocal term has its form for spin. Against rev-vdW-DF2's, lengths are +1.8% in RPBE, +1.2% in BEEF-vdW, -0.6% in r²SCAN+rVV10. A depth is measured from the surface that a ball of radius 4 Å traces as it rolls over the film's nuclei. An atom is on the face where that is negative, shallow down to 2.15 Å, and deep from there to 4.3 Å.", "search": "PET-MAD relaxed 64 layers on the lone atom's sites, and DFT 3 of them. The layer is the lowest whose atoms all stay apart and on the face. The atom that goes under is PET-MAD's most weakly bound, among those whose removal moves no other by over 0.9 Å, if there are any. PET-MAD relaxed 480 starts of that atom, on the face and under it, and found 87 minima that leave the other atoms on their sites. DFT relaxed the lowest few of each zone, and also started in up to three shallow holes where PET-MAD has no minimum. A zone's state is the lowest that ended there. Any structure in which whole planes of the film had slid was set aside, even if lower, since these values are for the unfaulted film. PET-MAD then tried 96 bands between near minima, and 48 pushes of the atom. A top is the highest saddle that DFT converged on the lowest route that was found between two states, and was followed down on both sides. A route may begin at any site on the face whose depth is less than −0.8 Å, since moves along the face are taken to be easier. A lower state or route may exist, and a hop this near the face needn't have the bulk's barrier. Last, as a test, each buried state with a film atom over 0.6 Å off its clean site was shaken at random, by about 0.08 Å an atom, and relaxed again. One such shake can miss an unstable state.", "known_errors": ["Our check against measurements, mostly quoted ones, had only lone atoms in pure metals, with no halogen and only two on a lattice site. It added the interstitials' zero-point energies. For the deepest H's energy against the enthalpy of solution in the bulk, in 14 cases (H), rev-vdW-DF2 was off by a mean 0.11 eV (24% of their mean size), and by 21% in the changes between them, which met our mark. The first figure is 42% in RPBE, 52% in BEEF-vdW and 23% in r²SCAN+rVV10. For the face's state against the deepest, beside the enthalpy of segregation, in 15 cases (C, S, Si and H), rev-vdW-DF2 was off by a mean 0.29 eV (23% of their mean size), and by 56% in the changes between them, which missed our mark. The first figure is 25% in RPBE, 25% in BEEF-vdW and 30% in r²SCAN+rVV10. Those on a lattice site were off by 0.70 eV (50%) and 0.75 eV (79%), against measurements that we had marked beforehand as weak.", "For the barriers against measured ones, most of which are of diffusion in the bulk and were set beside the inner hop's, in 15 cases (C, H, N and O), rev-vdW-DF2 was off by a mean 0.24 eV (18% of their mean size), and by 34% in the changes between them, which missed our mark. The first figure is 17% in RPBE, 19% in BEEF-vdW and 19% in r²SCAN+rVV10.", "In random samples, the differences between a case's states and tops moved by a mean 0.01 eV (1% of their mean size) and at most 0.10 eV, in 174 cases, with two more k-points each way in rev-vdW-DF2. Lone atoms' formation energies then moved by a mean 0.01 eV (1% of their mean size) and at most 0.14 eV, in 171 cases. The Bader charges' grid wasn't tested.", "Our DFT code, a second code with its own datasets, differed on the energies between states and tops by a mean 0.02 eV (1% of their mean size) and at most 0.14 eV, in 122 cases, and in r²SCAN+rVV10 by a mean 0.02 eV (1% of their mean size) and at most 0.15 eV, in 122 cases. It didn't repeat the formation energies.", "On lattice sites, a larger slab moved those differences in rev-vdW-DF2 by a mean 0.11 eV (13% of their mean size) and at most 0.53 eV, in 18 cases, and the formation energies by a mean 0.09 eV (5% of their mean size) and at most 0.59 eV, in 20 cases.", "Between the atoms, a larger slab moved those differences in rev-vdW-DF2 by a mean 0.08 eV (4% of their mean size) and at most 0.37 eV, in 9 cases, and the formation energies by a mean 0.05 eV (4% of their mean size) and at most 0.20 eV, in 9 cases.", "With three times the starts, on the same potential, 1 of 119 states and 1 of 15 tops were new or over 0.05 eV lower."], "states": {"on the face": {"mean_formation_energy_eV": {"from": "H2O less H2, in the gas", "rev-vdW-DF2": 0.45, "RPBE": 0.83, "BEEF-vdW": 0.67, "r²SCAN+rVV10": 0.42, "range": "0.41 eV, 69% of their mean size", "signs": "agree"}, "in_rev-vdW-DF2": {"depth_Å": -1.34, "height_over_the_clean_face's_outermost_atoms_Å": 1.2, "nearest_neighbours_Å": {"Ni": [1.79, 1.81, 1.84]}, "nearest_other_guest_Å": 2.52, "bader_charge_e": -0.7, "largest_move_of_a_film_atom_Å": 0.24, "strain_energy_of_the_film_without_its_guests_on_the_structures_mesh_eV": 0.41, "change_of_the_cell's_moment_μB": -4.3, "wavenumbers_cm-1": "423 502 531", "it_and_its_neighbours_Å": "O 0.00 0.00 1.20; Ni -1.25 0.68 0.12; Ni 1.26 0.68 0.09; Ni 0.05 -1.51 0.16; O 2.52 0.00 1.20; O -1.13 -2.41 1.19; O -0.05 4.00 1.19; O -2.44 1.53 1.22"}}, "shallow": {"energy_over_that_on_the_face_eV": {"rev-vdW-DF2": 0.59, "RPBE": 0.7, "BEEF-vdW": 0.43, "r²SCAN+rVV10": 0.41, "range": "0.29 eV, 54% of their mean size", "signs": "agree"}, "in_rev-vdW-DF2": {"depth_Å": 0.72, "height_over_the_clean_face's_outermost_atoms_Å": -0.17, "nearest_neighbours_Å": {"Ni": [1.84, 1.92, 1.95, 2.01]}, "nearest_other_guest_Å": 2.58, "bader_charge_e": -0.92, "largest_move_of_a_film_atom_Å": 1.33, "strain_energy_of_the_film_without_its_guests_on_the_structures_mesh_eV": 2.79, "change_of_the_cell's_moment_μB": -3.8, "wavenumbers_cm-1": "277 402 465", "it_and_its_neighbours_Å": "O 0.00 0.00 -0.17; Ni 0.85 -1.40 0.66; Ni -0.57 -0.57 -1.92; Ni -0.69 1.08 1.30; Ni 1.83 0.83 0.02; O -2.21 0.15 1.39; O 2.22 -2.36 1.29; O -0.67 -2.23 1.29; O 0.93 1.84 1.38"}}, "deep": {"energy_over_that_on_the_face_eV": {"rev-vdW-DF2": 1.03, "RPBE": 1.11, "BEEF-vdW": 0.9, "r²SCAN+rVV10": 0.99, "range": "0.21 eV, 21% of their mean size", "signs": "agree"}, "in_rev-vdW-DF2": {"depth_Å": 2.52, "height_over_the_clean_face's_outermost_atoms_Å": -2.23, "nearest_neighbours_Å": {"Ni": [1.83, 1.86, 1.86, 1.88]}, "nearest_other_guest_Å": 3.81, "bader_charge_e": -0.91, "largest_move_of_a_film_atom_Å": 1.23, "strain_energy_of_the_film_without_its_guests_on_the_structures_mesh_eV": 2.96, "change_of_the_cell's_moment_μB": -4.0, "wavenumbers_cm-1": "360 382 537", "it_and_its_neighbours_Å": "O 0.00 0.00 -2.23; Ni 0.05 1.32 -0.97; Ni 1.28 -1.30 -1.89; Ni -1.31 -1.27 -1.88; Ni -0.02 -0.50 -4.05; O -1.67 1.55 1.52; O 2.68 -0.82 1.31; O -0.17 -0.94 1.45; O 1.49 3.10 1.38"}}}, "barriers": {"rates": "By transition-state theory for one atom, at kT/h over the highest in free energy of the top and the two states, with no tunnelling or count of equivalent paths. Only that atom vibrates, harmonically and as in rev-vdW-DF2, with modes under 50 cm⁻¹ raised to that. At a top it has the two modes across its own motion.", "°C": [200, 300, 400], "from the face to the shallow state": {"route": "PET-MAD's route has 2 saddles, of which DFT tried the highest 2. DFT tried the tops of 3 routes.", "inward": {"barrier_eV": {"rev-vdW-DF2": 1.0, "RPBE": 0.96, "BEEF-vdW": 0.76, "r²SCAN+rVV10": 0.93, "range": "0.24 eV, 26% of their mean size"}, "rev-vdW-DF2_zero_point_change_to_the_top_eV": -0.02, "rev-vdW-DF2_prefactor_at_300_°C_per_s": "7.9e+12", "log10_rate_constant_per_s": {"rev-vdW-DF2": [2.5, 4.3, 5.6], "RPBE": [2.9, 4.7, 5.9], "BEEF-vdW": [5.0, 6.4, 7.4], "r²SCAN+rVV10": [3.2, 4.9, 6.1], "range": [2.5, 2.1, 1.8]}}, "outward": {"barrier_eV": {"rev-vdW-DF2": 0.41, "RPBE": 0.27, "BEEF-vdW": 0.33, "r²SCAN+rVV10": 0.53, "range": "0.26 eV, 68% of their mean size"}, "rev-vdW-DF2_zero_point_change_to_the_top_eV": -0.01, "rev-vdW-DF2_prefactor_at_300_°C_per_s": "5.0e+12", "log10_rate_constant_per_s": {"rev-vdW-DF2": [8.3, 9.1, 9.6], "RPBE": [9.9, 10.4, 10.8], "BEEF-vdW": [9.2, 9.8, 10.3], "r²SCAN+rVV10": [7.1, 8.1, 8.8], "range": [2.8, 2.3, 2.0]}}, "top_in_rev-vdW-DF2": {"depth_Å": -0.33, "height_over_the_clean_face's_outermost_atoms_Å": 0.9, "nearest_neighbours_Å": {"Ni": [1.8, 1.86, 1.87]}, "nearest_other_guest_Å": 2.38, "bader_charge_e": -0.84, "largest_move_of_a_film_atom_Å": 1.68, "strain_energy_of_the_film_without_its_guests_on_the_structures_mesh_eV": 3.79, "change_of_the_cell's_moment_μB": -3.1, "wavenumbers_cm-1": "429 624", "it_and_its_neighbours_Å": "O 0.00 0.00 0.90; Ni 0.08 -1.70 1.51; Ni 1.23 1.13 0.09; Ni -1.20 1.41 1.13; O -2.72 0.51 1.30; O 1.83 -1.96 1.35; O -1.64 -2.04 1.40; O 0.34 2.32 1.31"}, "minima_on_its_two_sides_in_rev-vdW-DF2": {"outer": {"is": "on the face", "depth_Å": -1.09, "eV_against_the_top_on_the_structures_mesh": -0.2}, "inner": {"is": "shallow", "depth_Å": 0.34, "eV_against_the_top_on_the_structures_mesh": -0.06}}}, "from the shallow state to the deep state": {"route": "PET-MAD's route has 4 saddles, of which DFT tried the highest 3. DFT tried the tops of 2 routes.", "inward": {"barrier_eV": {"rev-vdW-DF2": 1.06, "RPBE": 0.97, "BEEF-vdW": 1.01, "r²SCAN+rVV10": 1.22, "range": "0.25 eV, 23% of their mean size"}, "rev-vdW-DF2_zero_point_change_to_the_top_eV": 0.0, "rev-vdW-DF2_prefactor_at_300_°C_per_s": "5.0e+12", "log10_rate_constant_per_s": {"rev-vdW-DF2": [1.4, 3.4, 4.8], "RPBE": [2.4, 4.2, 5.5], "BEEF-vdW": [2.0, 3.9, 5.2], "r²SCAN+rVV10": [-0.3, 2.0, 3.6], "range": [2.7, 2.2, 1.9]}}, "outward": {"barrier_eV": {"rev-vdW-DF2": 0.62, "RPBE": 0.56, "BEEF-vdW": 0.54, "r²SCAN+rVV10": 0.64, "range": "0.10 eV, 17% of their mean size"}, "rev-vdW-DF2_zero_point_change_to_the_top_eV": -0.01, "rev-vdW-DF2_prefactor_at_300_°C_per_s": "6.2e+12", "log10_rate_constant_per_s": {"rev-vdW-DF2": [6.3, 7.4, 8.3], "RPBE": [7.0, 8.0, 8.7], "BEEF-vdW": [7.2, 8.2, 8.9], "r²SCAN+rVV10": [6.1, 7.3, 8.1], "range": [1.1, 0.9, 0.8]}}, "top_in_rev-vdW-DF2": {"depth_Å": 2.03, "height_over_the_clean_face's_outermost_atoms_Å": -1.45, "nearest_neighbours_Å": {"Ni": [1.77, 1.8, 1.82]}, "nearest_other_guest_Å": 3.33, "bader_charge_e": -0.87, "largest_move_of_a_film_atom_Å": 1.43, "strain_energy_of_the_film_without_its_guests_on_the_structures_mesh_eV": 3.79, "change_of_the_cell's_moment_μB": -3.1, "wavenumbers_cm-1": "421 650", "it_and_its_neighbours_Å": "O 0.00 0.00 -1.45; Ni -1.07 1.25 -0.78; Ni 0.33 -1.67 -2.01; Ni 1.64 0.59 -1.99; O -2.62 1.28 1.62; O 1.78 -1.13 1.27; O -1.03 -1.25 1.46; O 0.57 2.82 1.41"}, "minima_on_its_two_sides_in_rev-vdW-DF2": {"outer": {"is": "shallow", "depth_Å": 1.53, "eV_against_the_top_on_the_structures_mesh": -0.75}, "inner": {"is": "deep", "depth_Å": 2.96, "eV_against_the_top_on_the_structures_mesh": -0.58}}}}, "doubts": ["Some of these results are doubtful; see the notes after them."], "notes_on_the_results": {"doubts": ["The shallow state has one of the film's atoms 1.2 Å off its site, so its energy includes that rearrangement.", "The top before the shallow state isn't on PET-MAD's lowest route, which gave none in DFT, so it may be too high. The search hadn't ended after 75 DFT calculations."]}, "run_times": ["rev-vdW-DF2 single points on a crystal at several volumes in VASP (1 atoms): 356 s on 16 vCPUs (AMD EPYC).", "RPBE single points on a crystal at several volumes in VASP (1 atoms): 41 s on 16 vCPUs (AMD EPYC).", "BEEF-vdW single points on a crystal at several volumes in VASP (1 atoms): 380 s on 16 vCPUs (AMD EPYC).", "r²SCAN+rVV10 single points on a crystal at several volumes in VASP (1 atoms): 106 s on 16 vCPUs (AMD EPYC).", "a search with the learned potential PET-MAD, 9 runs (54 to 59 atoms): 19 to 4,557 s each on 16 vCPUs (AMD EPYC, Intel Xeon).", "rev-vdW-DF2 relaxation of a slab in VASP, with the learned potential PET-MAD choosing the steps, 21 runs (54 to 59 atoms): 842 to 15,658 s each on 16 vCPUs (AMD EPYC, Intel Xeon).", "rev-vdW-DF2 single point on a slab in VASP, with Bader's charges by critic2, 11 runs (54 to 59 atoms): 1,705 to 20,628 s each on 16 vCPUs (AMD EPYC, Intel Xeon).", "RPBE, BEEF-vdW and r²SCAN+rVV10 single points on a slab in VASP, 6 runs (54 to 59 atoms): 9,427 to 16,526 s each on 16 vCPUs (AMD EPYC, Intel Xeon).", "rev-vdW-DF2 test for spin, force constants of a guest, and single point without it in VASP, 5 runs (59 atoms): 3,264 to 7,014 s each on 16 vCPUs (AMD EPYC, Intel Xeon).", "rev-vdW-DF2 search for a saddle in VASP, with the learned potential PET-MAD choosing the steps, 11 runs (59 atoms): 2,942 to 6,897 s each on 16 vCPUs (AMD EPYC, Intel Xeon).", "rev-vdW-DF2 band between two minima in VASP, with the learned potential PET-MAD choosing the steps, 3 runs (59 atoms): 12,378 to 28,936 s each on 32 vCPUs (AMD EPYC, Intel Xeon).", "rev-vdW-DF2 relaxations from a saddle's two sides in VASP, with the learned potential PET-MAD choosing the steps, 2 runs (59 atoms): 6,420 to 6,802 s each on 16 vCPUs (AMD EPYC, Intel Xeon).", "rev-vdW-DF2 relaxation of a molecule, and its single points in four functionals, in VASP, 2 runs (2 to 3 atoms): 132 to 209 s each on 16 vCPUs (AMD EPYC)."]}